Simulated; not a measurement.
{"formula": "SrCuScTe2Se", "space_group": "Cmcm", "property": "infrared spectrum", "method": {"name": "r²SCAN+rVV10, from the harmonic vibrations at Γ and the Born charges, with the response to a field in r²SCAN", "program": "dft", "known_error": "In our tests of r²SCAN on 200 measured infrared and Raman lines of 41 crystals, half of the frequencies were within 1.6% and nine in ten within 7%, soft ones worst, but no intensity was compared with a measurement."}, "notes": ["By symmetry, the optical modes are 5Ag + 4B1g + B2g + 5B3g, seen in Raman spectra alone; 6B1u + 6B2u + 4B3u, seen in infrared spectra alone; and 2Au, seen in neither.", "Only a few kinds of bond are examined in naming a mode's motion, so it may also stretch others.", "The lines are at their harmonic, transverse frequencies. Stability away from Γ wasn't calculated. Intensities are areas, averaged over directions and for a mole of the formula as it's written. A relative one has the largest as 100, and is null where symmetry forbids the line. Brackets give the direction of the field that is absorbed. Only the main shares of the kinetic energy are given.", "The values leave out spin–orbit coupling.", "The remaining notes are on the crystal's structure and ground state.", "r²SCAN+rVV10 puts Cu's and Ag's filled d levels too high, so such a compound's gap is typically 0.6 to 1.1 eV too narrow, and can close.", "With spin–orbit coupling a gap in r²SCAN+rVV10 is usually too narrow, so it needn't be nearer the real one than the gap without."], "caution": "Some of these results are doubtful; see the notes after them.", "structure": {"cell": {"a": 4.16, "b": 14.126, "c": 10.426}, "sites": [["Sr", "4c", 0, 0.2655, 0.25], ["Cu", "4c", 0, 0.5246, 0.25], ["Sc", "4a", 0, 0, 0], ["Te", "8f", 0, 0.3602, 0.5564], ["Se", "4c", 0, 0.9318, 0.25]], "relaxed_in": "r²SCAN+rVV10", "starting_structure": "a calculated one from the Open Quantum Materials Database"}, "values": {"infrared_active_lines": 16, "strongest_line_cm-1": 157, "its_intensity_km_per_mol": 482, "total_intensity_km_per_mol": 1970, "highest_polar_longitudinal_frequency_cm-1": 252, "lines": [{"frequency_cm-1": 55, "symmetry": "Au", "relative_intensity": null, "raman_active": false, "kinetic_energy": "Te 86%"}, {"frequency_cm-1": 57, "symmetry": "B1g", "relative_intensity": null, "raman_active": true, "kinetic_energy": "Cu 52%, Se 29%, Sr 17%"}, {"frequency_cm-1": 59, "symmetry": "B1u (∥ c)", "relative_intensity": 0, "raman_active": false, "kinetic_energy": "Te 71%"}, {"frequency_cm-1": 61, "symmetry": "B3u (∥ a)", "relative_intensity": 0, "raman_active": false, "kinetic_energy": "Cu 53%, Te 27%, Se 16%"}, {"frequency_cm-1": 71, "symmetry": "Ag", "relative_intensity": null, "raman_active": true, "kinetic_energy": "Cu 33%, Te 23%, Se 23%"}, {"frequency_cm-1": 72, "symmetry": "B3g", "relative_intensity": null, "raman_active": true, "kinetic_energy": "Te 48%, Cu 47%"}, {"frequency_cm-1": 75, "symmetry": "B1u (∥ c)", "relative_intensity": 3, "raman_active": false, "kinetic_energy": "Sc 38%, Se 30%"}, {"frequency_cm-1": 79, "symmetry": "B1g", "relative_intensity": null, "raman_active": true, "kinetic_energy": "Te 44%, Sr 39%, Cu 16%"}, {"frequency_cm-1": 87, "symmetry": "Ag", "relative_intensity": null, "raman_active": true, "kinetic_energy": "Sr 58%, Te 34%"}, {"frequency_cm-1": 91, "symmetry": "B2u (∥ b)", "relative_intensity": 0, "raman_active": false, "kinetic_energy": "Te 63%, Cu 28%"}, {"frequency_cm-1": 96, "symmetry": "B2g", "relative_intensity": null, "raman_active": true, "kinetic_energy": "Te 100%"}, {"frequency_cm-1": 97, "symmetry": "B3g", "relative_intensity": null, "raman_active": true, "kinetic_energy": "Sr 50%, Te 50%"}, {"frequency_cm-1": 101, "symmetry": "B3u (∥ a)", "relative_intensity": 5, "raman_active": false, "kinetic_energy": "Sr 81%"}, {"frequency_cm-1": 105, "symmetry": "B2u (∥ b)", "relative_intensity": 35, "raman_active": false, "kinetic_energy": "Sr 70%, Te 26%"}, {"frequency_cm-1": 109, "symmetry": "B1u (∥ c)", "relative_intensity": 22, "raman_active": false, "kinetic_energy": "Sr 63%, Te 18%, Cu 15%"}, {"frequency_cm-1": 112, "symmetry": "B1g", "relative_intensity": null, "raman_active": true, "kinetic_energy": "Te 54%, Sr 42%"}, {"frequency_cm-1": 119, "symmetry": "B3g", "relative_intensity": null, "raman_active": true, "kinetic_energy": "Te 39%, Sr 38%, Se 18%"}, {"frequency_cm-1": 131, "symmetry": "Ag", "relative_intensity": null, "raman_active": true, "kinetic_energy": "Te 86%"}, {"frequency_cm-1": 146, "symmetry": "B1u (∥ c)", "relative_intensity": 92, "raman_active": false, "kinetic_energy": "Cu 35%, Sc 28%, Te 23%", "motion": "stretches Cu–Te"}, {"frequency_cm-1": 147, "symmetry": "B2u (∥ b)", "relative_intensity": 0, "raman_active": false, "kinetic_energy": "Cu 43%, Te 41%", "motion": "stretches Cu–Te"}, {"frequency_cm-1": 155, "symmetry": "B3g", "relative_intensity": null, "raman_active": true, "kinetic_energy": "Cu 35%, Te 32%, Se 29%", "motion": "stretches Cu–Te"}, {"frequency_cm-1": 156, "symmetry": "B2u (∥ b)", "relative_intensity": 10, "raman_active": false, "kinetic_energy": "Se 69%"}, {"frequency_cm-1": 157, "symmetry": "B3u (∥ a)", "relative_intensity": 100, "raman_active": false, "kinetic_energy": "Sc 68%, Te 18%"}, {"frequency_cm-1": 159, "symmetry": "Au", "relative_intensity": null, "raman_active": false, "kinetic_energy": "Sc 86%"}, {"frequency_cm-1": 161, "symmetry": "Ag", "relative_intensity": null, "raman_active": true, "kinetic_energy": "Te 49%, Cu 49%", "motion": "stretches Cu–Te"}, {"frequency_cm-1": 162, "symmetry": "B1u (∥ c)", "relative_intensity": 35, "raman_active": false, "kinetic_energy": "Se 41%, Sc 23%, Te 20%"}, {"frequency_cm-1": 165, "symmetry": "B3g", "relative_intensity": null, "raman_active": true, "kinetic_energy": "Se 52%, Te 31%"}, {"frequency_cm-1": 165, "symmetry": "Ag", "relative_intensity": null, "raman_active": true, "kinetic_energy": "Se 77%"}, {"frequency_cm-1": 176, "symmetry": "B1g", "relative_intensity": null, "raman_active": true, "kinetic_energy": "Se 70%, Cu 28%", "motion": "stretches Cu–Se"}, {"frequency_cm-1": 181, "symmetry": "B3u (∥ a)", "relative_intensity": 59, "raman_active": false, "kinetic_energy": "Se 60%, Cu 24%", "motion": "stretches Cu–Se"}, {"frequency_cm-1": 207, "symmetry": "B2u (∥ b)", "relative_intensity": 0, "raman_active": false, "kinetic_energy": "Sc 76%"}, {"frequency_cm-1": 223, "symmetry": "B1u (∥ c)", "relative_intensity": 8, "raman_active": false, "kinetic_energy": "Sc 88%"}, {"frequency_cm-1": 235, "symmetry": "B2u (∥ b)", "relative_intensity": 38, "raman_active": false, "kinetic_energy": "Sc 86%"}]}, "ground_state": {"method": "r²SCAN+rVV10", "program": "dft", "energy_above_hull_meV_per_atom": 16, "magnetic_order": "none"}, "notes_on_the_results": {"notes": ["The second strongest line, at 146 cm⁻¹, is 92% as strong as the strongest, so a small error could make them change places.", "The Born charges, as means over directions and each element's atoms, are 2.86 for Sr, 0.46 for Cu, 4.04 for Sc, −2.44 for Te and −2.49 for Se. A line's dipole needn't follow from the mean Born charges, since their principal values run from 2.35 to 3.52 for Sr, from 2.46 to 5.01 for Sc, from −2.98 to −1.84 for Te and from −3.61 to −1.91 for Se."]}, "run_times": {"this_property": ["r²SCAN+rVV10 finite-difference Γ-point phonons with their ground state (12 atoms, 96 k-points): 3.0 min on 16 vCPUs (Intel Xeon).", "r²SCAN DFPT permittivity and Born charges with their ground state (12 atoms, 96 k-points, 324-point k-mesh for the density and further k-points of its own for the field's response): 4.2 min on 16 vCPUs (AMD EPYC).", "Together these used 1.9 vCPU-hours."]}}